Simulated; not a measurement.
{"formula": "Ba2NpS6", "space_group": "P4_2/nmc", "property": "refractive index and optical absorption", "method": {"name": "r²SCAN+rVV10 by independent particles, moved to HSE06's gap, without excitons, local fields, phonons or spin–orbit coupling", "program": "dft", "known_error": "We have no test on magnets, and in our tests on 54 other crystals with direct gaps over 1.2 eV, it missed the refractive index measured below the gap by 3% on average."}, "notes": ["Spin–orbit coupling, which is left out, splits a partly filled f shell, and may change the gap and this spectrum markedly.", "The onsets share the error of HSE06's gap. We have no test on such magnets, and in our tests on four magnetic dioxides of actinides HSE06 missed the measured gap by 0.3 eV on average.", "The remaining notes are on the crystal's structure and ground state.", "A partly filled 5f shell has several states in r²SCAN, and a calculation can end in one that is up to 0.1 eV per atom above the lowest, with another gap and another ranking of the magnetic orders.", "The ground state's moments on neptunium are the spins alone, without the orbital moments that spin–orbit coupling brings. The real moments on neptunium, and their order, may be quite different, or they may vanish.", "r²SCAN puts the filled 5f levels of neptunium too high and the empty ones too low, so the real gap may be much wider than r²SCAN's.", "r²SCAN+rVV10 can choose the wrong magnetic order, or give one to a crystal that really has none."], "caution": "Some of these results are doubtful; see the notes after them.", "values": {"refractive_index_at_long_wavelengths": 2.44, "electronic_permittivity": 5.93, "refractive_index_at_589_nm": 2.74, "refractive_index_at_589_nm_by_polarisation": {"across c": 2.82, "along c": 2.58}, "birefringence_at_long_wavelengths": 0.136, "birefringence_at_589_nm": 0.256, "abbe_number": null, "onset_of_direct_absorption_at_1_per_μm_eV": 2.28, "onset_above_band_gap_eV": 0.24, "onset_of_direct_absorption_at_10_per_μm_eV": 2.35, "direct_absorption_at_589_nm_per_μm": 0, "efficiency_of_an_ideal_solar_cell_0.5_μm_thick_by_direct_absorption_percent": 14.9}, "structure": {"origin_choice": 2, "cell": {"a": 5.427, "c": 15.737}, "sites": [["Ba", "4c", 0.75, 0.25, 0.116], ["Np", "2a", 0.75, 0.25, 0.75], ["S", "4d", 0.25, 0.25, 0.2275], ["S", "8g", 0.25, 0.559, 0.4163]], "relaxed_in": "r²SCAN+rVV10", "starting_structure": "a guess, made by putting other elements into another crystal's structure, and relaxing or resizing it with learned potentials"}, "ground_state": {"method": "r²SCAN+rVV10", "program": "dft", "energy_above_hull_meV_per_atom": 0, "magnetic_order": "ferromagnetic", "kind_of_order_is_decided_in_this_method": false}, "notes_on_the_results": {"notes": ["Every transition is moved up by 1.19 eV, which makes the least direct gap 2.26 eV, as in HSE06. The band gap in HSE06 is 2.04 eV, and without phonons nothing is absorbed between the two.", "The transition across r²SCAN+rVV10's least direct gap, at Γ, is forbidden or nearly so: its Kane energy 2|p|²/m is under 0.01 eV. The first transition at that point whose mean Kane energy is 1 eV or more lies 1.15 eV higher. But absorption is strong just above that gap, so the transition across the least direct gap doesn't describe the edge.", "The polarisations' onsets lie close together: their spread, from where one reaches 1 per μm to where all do, is 0.02 eV.", "Up to 9 eV, the mean ε₂, smoothed by 0.1 eV, has peaks of 2.9 at 2.5 eV and 8.1 at 7.1 eV.", "The mean index doesn't rise from 656 nm to 486, where it is 2.63 and 2.56, so it has no Abbe number.", "Sunlight (AM1.5G) offers 13.8 mA/cm² above the band gap of 2.04 eV, of which a film 500 nm thick on a mirror, with no reflection at its front, absorbs 9.4 by direct transitions. With only the radiative loss of a perfect absorber with that gap, a film's efficiency would be 14.9%. That is as uncertain as the absorption near the edge.", "The shift exceeds the gap that it corrects, so the strength of the absorption near the edge is uncertain. Where that absorption is strong, the index is uncertain too, even at long wavelengths. In a magnet one shift for all transitions is crude, and those within an ion's own shell, which colour many such crystals, are missing. Its magnetic order, with its orbitals, has less symmetry than the given structure, and so adds to any difference between polarisations. Domains, or warmth, would average that part out. Local fields, which are strong in a molecule or a molecular ion, would lower the index most along its bonds, and can halve the birefringence. With Np, spin–orbit coupling could lower the edge by anything from almost nothing to about 1.2 eV, and no value from this spectrum is corrected for that. If p, d or f levels of Np form a band edge, spin–orbit coupling mixes them, which can brighten a weak or forbidden transition, though not one that parity forbids. r²SCAN+rVV10 misplaces the f levels of Np, so the transitions from or to them are unreliable.", "The order of its spins splits polarisations that the given structure makes alike, so the spread of the onsets is unsure, and the birefringence may owe something to that order.", "The remaining notes are on the crystal's structure and ground state.", "The magnetic order is undecided, since the lowest states are too close to rank with confidence."]}, "run_times": {"this_property": ["HSE06 single point with band energies, 2 runs (18 atoms, 16 k-points, bands at 5 k-points, spin-polarised): 8.3 to 9.0 min each on 16 vCPUs.", "PBEsol+U single point, 2 runs (18 atoms, 9 k-points, spin-polarised): 37 to 47 s each on 4 vCPUs (Intel Xeon).", "PBEsol+U search for the lowest filling of the orbitals (18 atoms, 9 k-points, spin-polarised, light settings): 12 min on 4 vCPUs (Intel Xeon).", "r²SCAN+rVV10 single point with independent-particle optics, 2 runs (18 atoms, 100 k-points, spin-polarised): 59 s (1 k-point for the optics, 72 empty bands) and 49 min (128 empty bands, k·p interpolation between the k-points) on 16 vCPUs.", "Together these used 19 vCPU-hours."]}}